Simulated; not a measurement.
{"formula": "TlGd2CuS4", "space_group": "Cmcm", "property": "Mössbauer parameters", "of": {"nucleus": "155Gd"}, "method": {"name": "r²SCAN", "program": "dft", "known_error": "In our tests its isomer shifts missed 17 measured ones by 0.02 mm/s on average, of a range of 0.7."}, "notes": ["The parameters are for atoms at rest. Velocities are for the γ ray of 86.5 keV. The coupling is eQVzz, for the ground level's tabulated quadrupole moment Q of +1270 mb (Stone, IAEA, INDC(NDS)-0833, 2021).", "The isomer shift is against a source in SmPd₃, from the density at the nucleus by a straight line that is fitted to the measured shifts of 17 sites. Thirteen of those sites are in closely related silicides, and none is in an oxide. In our tests on three metals, Vzz was 0.4 to 1.6 times the measured one.", "Spin–orbit coupling is left out, which can move the gradients at and beside Tl and Gd. In our tests it moved some heavy elements' by next to nothing, and Bi's in Bi₂Se₃ by over half.", "The gradients are those of the magnetic state, whose order, uneven filling of the orbitals or slight distortion can give a site a gradient or an asymmetry that the structure's symmetry forbids.", "The remaining notes are on the crystal's structure and ground state.", "r²SCAN can choose the wrong magnetic order, or give one to a crystal that really has none."], "caution": "The crystal's structure or ground state is in some doubt; see the notes after the results.", "structure": {"cell": {"a": 3.987, "b": 13.68, "c": 13.801}, "sites": [["Tl", "4c", 0, 0.1059, 0.25], ["Gd", "8f", 0, 0.3658, 0.0619], ["Cu", "4c", 0, 0.834, 0.25], ["S", "4a", 0, 0, 0], ["S", "4c", 0, 0.4266, 0.25], ["S", "8f", 0, 0.2619, 0.6114]], "relaxed_in": "r²SCAN", "starting_structure": "a guess, made by putting other elements into another crystal's structure, and relaxing or resizing it with learned potentials"}, "values": {"sites": {"Gd": {"isomer_shift_mm_per_s": 0.54, "quadrupole_coupling_mm_per_s": 0.88, "Vzz_1e21_V_per_m2": 1.99, "asymmetry": 0.35, "Vzz_axis": "at 78° to its shortest bond (to S)"}}}, "ground_state": {"method": "r²SCAN", "program": "dft", "energy_above_hull_meV_per_atom": 0, "magnetic_order": "antiferromagnetic"}, "notes_on_the_results": {"notes": ["No hyperfine field is given, since in our tests at Eu and Gd its contact part was 3 to 8 times the whole measured field.", "The remaining notes are on the crystal's structure and ground state.", "Without spin–orbit coupling, a narrow gap in r²SCAN of a compound of Sb, Te, Hg or Tl can be too wide as well as too narrow."]}, "run_times": {"this_property": ["r²SCAN single point with electric field gradients (16 atoms, 96 k-points, spin-polarised): 82 s on 16 vCPUs (Intel Xeon)."]}}